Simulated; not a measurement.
{"formula": "Ba5Nb2O10", "space_group": "Cmc2_1", "property": "Seebeck coefficient against doping and temperature", "of": {"carriers": "electrons"}, "method": {"name": "Boltzmann equation at a constant relaxation time, on HSE06's bands with spin–orbit coupling, as our own script fitted them to its levels and r²SCAN's", "program": "The DFT code and BoltzTraP2 26.3.1", "known_error": "In our only tests with gaps over 1 eV in r²SCAN, on three oxides and TiCoSb, whose gaps reach 2.2 eV, it fell short of all 14 measured coefficients, typically by a third. Our checks add no k-points between the lines that a note describes, so a value can occasionally be off by several times what they show, above all where many bands cross near an edge, as in a supercell."}, "notes": ["Each mass is that of one parabolic band with as many electrons and the same conductivity or Seebeck coefficient.", "The values without an axis are for grains of all orientations side by side.", "While one sign of carrier conducts, the coefficient depends on how the relaxation time changes with energy, and not on its length. The second set of values has scattering in proportion to the density of states, which in doped crystals missed measurements by more, nearly always falling short, and sometimes had the wrong sign.", "The highest power factor is sought among the dopings of 10¹⁷ to 10²¹ per cm³ that give the coefficient the carriers' own sign, and leave the Fermi level within 0.5 eV of the gap.", "Doping only moves the Fermi level in the static crystal's bands, which is crude at 10²¹ per cm³. Phonon drag and polarons are left out, and whether the crystal can be so doped or so heated isn't calculated.", "The remaining notes are on the crystal's structure and ground state.", "In a wide-gap oxide of Ti, V, Nb, Ta, Mo or W, the gap in r²SCAN is typically 0 to 15% below the measured edge of absorption, by our tests."], "structure": {"cell": {"a": 6.045, "b": 10.603, "c": 18.197}, "sites": [["Ba", "4a", 0, 0.0038, 0], ["Ba", "4a", 0, 0.0047, 0.2302], ["Ba", "4a", 0, 0.3111, 0.3874], ["Ba", "4a", 0, 0.3245, 0.6139], ["Ba", "4a", 0, 0.3477, 0.8425], ["Nb", "4a", 0, 0.3356, 0.0355], ["Nb", "4a", 0, 0.3407, 0.1967], ["O", "4a", 0, 0.071, 0.366], ["O", "4a", 0, 0.193, 0.1272], ["O", "4a", 0, 0.4769, 0.9734], ["O", "4a", 0, 0.4874, 0.7332], ["O", "8b", 0.2218, 0.407, 0.1109], ["O", "8b", 0.2289, 0.2373, 0.9904], ["O", "8b", 0.2398, 0.2847, 0.2549]], "relaxed_in": "r²SCAN", "starting_structure": "a calculated one from the Alexandria database"}, "values": {"net_doping_per_cm3": [1e+18, 1e+19, 1e+20, 1e+21], "seebeck_coefficient_microvolt_per_K": {"300 K": [-498, -303, -131, -42], "600 K": [-599, -402, -215, -73], "900 K": [-657, -460, -266, -96]}, "seebeck_coefficient_with_scattering_by_density_of_states_microvolt_per_K": {"300 K": [-443, -248, -80, -9], "600 K": [-530, -333, -145, -18], "900 K": [-586, -388, -195, -36]}, "seebeck_coefficient_by_axis_microvolt_per_K": {"a": {"300 K": [-502, -306, -136, -46], "600 K": [-608, -410, -223, -75], "900 K": [-664, -466, -272, -96]}, "b": {"300 K": [-482, -286, -110, 1], "600 K": [-564, -366, -176, -28], "900 K": [-616, -418, -224, -67]}, "c": {"300 K": [-503, -308, -134, null], "600 K": [-605, -408, null, null], "900 K": [null, null, null, null]}}, "conductivity_over_relaxation_time_1e18_per_ohm_m_s": {"300 K": [0.027, 0.26, 2.5, 16], "600 K": [0.022, 0.22, 2.1, 15], "900 K": [0.018, 0.18, 1.7, 13]}, "conductivity_over_relaxation_time_by_axis_1e18_per_ohm_m_s": {"a": {"300 K": [0.031, 0.31, 3.0, 23], "600 K": [0.028, 0.28, 2.7, 20], "900 K": [0.024, 0.23, 2.3, 17]}, "b": {"300 K": [0.016, 0.16, 1.3, 4.0], "600 K": [0.011, 0.11, 0.96, 3.7], "900 K": [0.0075, 0.074, 0.67, 3.3]}, "c": {"300 K": [0.032, 0.32, 3.1, null], "600 K": [0.029, 0.28, null, null], "900 K": [null, null, null, null]}}, "fermi_level_above_the_conduction_band_bottom_eV": {"300 K": [-0.08, -0.02, 0.06, 0.25], "600 K": [-0.23, -0.11, 0.02, 0.23], "900 K": [-0.41, -0.23, -0.04, 0.21]}, "conductivity_mass_in_electron_masses": {"300 K": [1.1, 1.1, 1.1, 1.8], "600 K": [1.3, 1.3, 1.3, 1.9], "900 K": [1.5, 1.5, 1.6, 2.2]}, "seebeck_mass_in_electron_masses": {"300 K": [1.0, 1.0, 1.1, 1.4], "600 K": [1.1, 1.1, 1.2, 1.3], "900 K": [1.2, 1.2, 1.2, 1.1]}, "highest_power_factor_over_relaxation_time_1e10_W_per_m_K2_s": {"300 K": 4.2, "600 K": 11, "900 K": 16}, "doping_at_that_power_factor_per_cm3": {"300 K": 9e+19, "600 K": 3e+20, "900 K": 4e+20}, "seebeck_coefficient_at_that_power_factor_microvolt_per_K": {"300 K": -135, "600 K": -146, "900 K": -168}, "gap_of_these_bands_eV": 4.16}, "ground_state": {"method": "r²SCAN", "program": "dft", "energy_above_hull_meV_per_atom": 17, "magnetic_order": "none"}, "notes_on_the_results": {"notes": ["The bands are r²SCAN's, corrected by a fit to HSE06's own levels at 34 k-points. Near the edges the fit misses a point that is left out of it by about 6 meV, on average.", "The bands have a gap of 4.16 eV, against a gap of 3.20 eV in r²SCAN with spin–orbit coupling.", "The sums count the calculated bands' states within 1.2 eV of the band edges, with BoltzTraP2's limit on the Fermi function's argument (fd._FD_XMAX) set to 60. For the second set, our script finds the mean squared velocity at each energy in bins of 0.005 meV, on up to eight randomly shifted k-meshes.", "BoltzTraP2 interpolated the bands from 261 k-points that symmetry leaves distinct, and misses further points near the edges by about 2 meV. The crystal's lattice planes lie up to 18.2 Å apart, so each k-point near a band edge was put on a line of 16 across the zone, at right angles to those planes. As a check, the sums were repeated with lines of half as many, and with a Fourier series that is smoother from one line to the next, each time with other random shifts. That changes the given tables of Seebeck coefficients and conductivities by 5% or less, with a coefficient's size taken as at least 86 μV/K and at most 500. Any that it changes by over 5%, or doesn't give, is null, as is an axis's coefficient wherever its conductivity is. So is any mass or power factor that rests on one, or itself changes by over 10%, or whose best doping isn't settled."]}, "run_times": {"this_property": ["r²SCAN+SOC single point with band energies, 6 runs (34 atoms, 24 k-points): from 36 s (bands at 4 k-points) to 2.0 min (bands at 21 k-points) on 16 vCPUs, summing to 7.4 min.", "Gaussian-process model of a hybrid's correction to the bands, 3 runs: 1 to 2 s each on 4 vCPUs (Intel Xeon), summing to 4 s.", "HSE06+SOC single point with band energies, 5 runs (34 atoms, 9 k-points, bands at 6 k-points, light settings): 2.6 to 7.4 min each on 32 vCPUs, summing to 20 min.", "r²SCAN+SOC single point with band energies, 4 runs (34 atoms, 24 k-points): from 4.5 min (bands at 52 k-points) to 20 min (bands at 53 k-points) on 16 vCPUs (Intel Xeon), summing to 45 min.", "BoltzTraP2, band interpolation and Boltzmann transport, 3 runs (34 atoms, 66 bands): from 61 s (140 irreducible k-points) to 1.9 min (261 irreducible k-points) on 4 vCPUs (AMD EPYC), summing to 4.7 min.", "Together these used 25 vCPU-hours."]}}